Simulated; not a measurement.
{"formula": "Ca2MnPt4Ga3", "space_group": "P-4m2", "property": "orbital make-up of the electronic states", "method": {"name": "r²SCAN, with Löwdin's projections of the states", "program": "our DFT code", "known_error": "In our tests on 61 crystals, our DFT code and VASP agreed within 0.05 eV on a centre and 1 point on a share nine times in ten, but another choice of orbitals often changes a share by 10 to 60% of itself, and typically moves a centre by 0.1 eV, or by 0.3 for an early metal's d and 0.7 for a metal's p."}, "notes": ["Our DFT code projects the states on free atoms' orbitals, made orthogonal by Löwdin's method, and our own script averages over energy, so counts and shares are approximate.", "A shell's centre is the mean energy of the middle 80% of its filled states, over all its element's atoms, and its marks are the means around their 10% and 90% points. Its count includes its share of the bonds, so a formally empty shell has one too.", "Energies are from the Fermi level, and states are counted down to −12 eV, or −17 for Ga 4s and Ga 4p. A shell may have gaps between its marks, so its centre is a mean and needn't be a level. Weight in a distant band can pull a mark far out, and the centre too.", "Densities of states are of both spins, and are converged to about 5%, except beside narrow peaks and in dips. Those at the Fermi level are averaged over about 0.1 eV, so beside a steep edge they take in its tail.", "The rest of the states lies in shells that aren't named, such as most elements' outer s, or in no orbital, as between the atoms. Most metals' empty p shells aren't projected on, so their neighbours' counts and shares take in part of that weight.", "The empty d shell of Ca is projected on for the shares, and not for the counts.", "The d shell of Ca is wide enough to take in part of the neighbours' states, so its weight at the Fermi level can be too high.", "These states are calculated without spin–orbit coupling, which would split Pt 5d.", "The remaining notes are on the crystal's structure and ground state.", "r²SCAN can give a metal moments that are too large, or that the real one lacks, and can choose the wrong order."], "structure": {"cell": {"a": 4.125, "c": 10.948}, "sites": [["Ca", "2g", 0, 0.5, 0.2534], ["Mn", "1a", 0, 0, 0], ["Pt", "1c", 0.5, 0.5, 0.5], ["Pt", "1d", 0, 0, 0.5], ["Pt", "2g", 0, 0.5, 0.8594], ["Ga", "1b", 0.5, 0.5, 0], ["Ga", "2g", 0, 0.5, 0.6328]], "relaxed_in": "r²SCAN", "starting_structure": "a calculated one from the Alexandria database"}, "values": {"filled_shells": {"Mn 3d": {"electrons_per_atom": 5.5, "centre_eV": -3.35, "lower_mark_eV": -4.9, "upper_mark_eV": -1.6}, "Pt 5d": {"electrons_per_atom": 9.1, "centre_eV": -3.71, "lower_mark_eV": -5.3, "upper_mark_eV": -2.2}, "Ga 4s": {"electrons_per_atom": 1.4, "centre_eV": -6.9, "lower_mark_eV": -9.0, "upper_mark_eV": -1.5}, "Ga 4p": {"electrons_per_atom": 2.5, "centre_eV": -3.5, "lower_mark_eV": -6.1, "upper_mark_eV": -0.6}}, "states_at_the_fermi_level_per_eV_per_atom": 0.34, "mean_states_per_eV_per_atom_in_ranges_from_the_fermi_level": {"−1.5 to 0 eV": 0.33, "−0.3 to 0 eV": 0.36, "0 to 0.3 eV": 0.39, "0 to 1.5 eV": 0.5}, "shares_at_the_fermi_level_percent": {"Ga 4p": 35, "Pt 5d": 19, "Ca 3d": 16, "Mn 3d": 9, "Ga 4s": 6, "the rest": 16}, "states_at_the_fermi_level_per_eV_per_atom_of_its_element": {"Ca 3d": 0.27, "Mn 3d": 0.3, "Pt 5d": 0.16, "Ga 4s": 0.07, "Ga 4p": 0.39}}, "ground_state": {"method": "r²SCAN", "program": "our DFT code", "energy_above_hull_meV_per_atom": 9, "magnetic_order": "antiferromagnetic"}, "notes_on_the_results": {"notes": ["Within 1.5 eV of the Fermi level the density of states, per eV and atom and averaged over about 0.1 eV, is highest (0.63) at the upper end of that range. Within 1.5 eV of the Fermi level it is lowest (0.25) at −1.05 eV."]}, "run_times": {"this_property": ["Our DFT code, r²SCAN single point with density of states, 2 runs (20 atoms, 7×7×7 k-mesh, 12×12×12 k-mesh for the density of states, spin-polarised): 5.1 to 5.2 min each on 16 vCPUs (AMD EPYC).", "Of these, the runs added for the analysis of the shells (methods run: r²SCAN) used 82 vCPU-minutes.", "Of these, the runs added for the analysis of the Fermi level (methods run: r²SCAN) used 83 vCPU-minutes.", "A calculation may also rest on runs that weren't added for it."]}}